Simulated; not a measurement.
{"film": "amorphous Ga–Zn oxide (Ga:Zn = 1:2)", "defect": "one added H", "method": "Plane-wave PAW DFT in VASP 6.6.1, with the potentials In_d, Ga_d_GW, Zn, O and H, at 450 eV, in a periodic amorphous cell of about 72 metal atoms, made self-consistent at the one k-point (¼, ¼, ¼). Each run begins with a rough one in PBEsol, which in a charged cell gives a BRMIX warning, as it starts from neutral atoms. Every run is a single point at a structure that r²SCAN relaxed in our DFT code, in a cell that a learned potential had quenched. A defect's structure is a minimum from a search about one site. It needn't be the lowest there, nor its charge the stable one. The cell has one defect for about 100 O, and a uniform background cancels any charge. Its O are matched to the perfect film's by the least movement, which also names any vacant site, and a distance from the defect is from the nearest of that site and its H. r²SCAN and LAK are meta-GGAs, and HSE06 is a screened hybrid. A quadrupole coupling, as NMR sees it, is C_Q = eQV_zz/h, where V_zz is the largest principal value in size of the electric field gradient at the nucleus, with the atoms at rest and no spin. η is that tensor's asymmetry, from 0 to 1, and near 1 the sign of C_Q means little. Q is 2.85783 for ²H, −25.58 for ¹⁷O, 772 for ¹¹⁵In, 107 for ⁷¹Ga and 122 for ⁶⁷Zn, in mb (Pyykkö, Mol. Phys. 116, 1328, 2018), the last good to 8%. The cores are frozen, so their polarisation is left out. The atoms described are any H, any hydroxyl's O, the nearest metal to any H on metal and, where electrons are trapped, the nearby metal or pair of metals whose spheres gain most s electrons in r²SCAN. Beside an H, those must also match the metals that hold the electrons in our DFT code. If that leaves no O or no metal, the most changed one is added, which is that within 4 Å whose 1s level the defect moves most, up or down. In, Ga and Zn count as bonded to O within 2.65, 2.35 and 2.5 Å, and to H within 2.45, 2.2 and 2.25, and H to O within 1.3.", "film's_making": "The film is modelled by 7 cubic, periodic and stoichiometric cells of 156 atoms, with no surface and no hydrogen of their own. A learned potential cooled each from a melt, at 30 K/ps from 1,900 to 700 K, at no pressure. Most compositions were cooled more slowly, but those like this one then tend to crystallise. 1 more of this film's cells was dropped for beginning to crystallise. r²SCAN relaxed the cells to zero pressure, though a cube keeps a shear stress of about 1 GPa, and aged them: it put a vacancy (neutral, and +2) or a proton at each O, or a hydride beside each metal atom, relaxed, undid that and relaxed again, and kept any form that was over 0.04 eV lower with no O–O or metal–metal bond. A wider search can still find lower ones. A sputtered or ALD film isn't made so, and its structure may differ.", "known_errors": "Against PySCF's r²SCAN with all electrons in 11 small molecules, the gradients at In, Ga and Zn were on average 10 to 12% too small with the usual potentials, and 2 to 4% with semicore ones, which free the next s and p shells. With either they were about 4% too small at O, and 3% too large at H. In four cells of amorphous InGaZnO₄, semicore potentials raised In's by 10%, Ga's by 9% and Zn's by 4%. No value here is corrected for that. In five defects' cells with the usual potentials, a cutoff of 600 eV or four k-points moved an element's in r²SCAN by under 1% on average. No larger cell was tried, and no second code has repeated a film.", "lab_check": "Against seven measured couplings of Zn, Ga and O in crystalline oxides and hydroxides, r²SCAN's median miss was 20%, which misses our bar of 15%, LAK's 20% and HSE06's 18%. r²SCAN's were 20 to 26% too small at three Ga, 43% at the one Zn, and up to 17% too large at three O. With semicore potentials, which we tried afterwards, its median miss was 18%. We found none at In or H, or in a film.", "series": "Quadrupole couplings: added H atoms in amorphous Ga–Zn oxide (Ga:Zn = 1:2)", "cell": {"name": "cell 2, site 108", "atoms_with_no_defect": "Ga24 Zn48 O84", "side_Å": 12.45, "film's_density_g/cm³": 5.14}, "charge": "−1", "hydrogen_is": "a hydroxyl", "atoms_within_4_Å_of_the_defect_or_described_below,_by_their_numbers_in_this_cell,_xyz_in_Å": "H 156: 0.00 0.00 0.00; O 136: -0.60 -0.72 0.25; Ga 19: 0.97 2.04 -0.33; Zn 68: -1.22 1.81 0.77; Zn 59: -0.07 -2.39 -0.45; O 155: 1.51 0.85 -1.79; Zn 33: -0.63 -1.04 2.35; Zn 44: -0.34 0.51 -2.58; O 108: 1.43 -0.30 2.74; O 120: -2.11 1.08 -2.10; Zn 70: 2.79 -0.55 -1.41; O 88: -1.45 0.92 2.71; O 147: 2.52 1.98 0.73; O 146: 0.16 -2.98 1.54; Zn 52: 1.92 -2.09 1.82; O 106: 2.91 -1.69 0.24; O 86: -3.18 1.20 0.66; O 94: -0.36 -1.33 -3.19; Ga 17: 2.60 1.06 2.31; O 81: 1.24 -3.11 -1.58; O 124: -2.53 -1.63 2.18; Zn 45: -3.57 0.25 -1.03; Ga 8: -3.13 0.12 2.17; Zn 25: -2.89 -2.66 0.59", "about_this_form": ["Its H is bonded as at charge +1, and metals nearby trap the two further electrons. Except in Ga-rich films with no In, such forms nearly always lie over their site's form at +1 in HSE06, even with the Fermi level at the conduction edge.", "The film doesn't go back once this defect is undone, so its changes include a lasting rearrangement."], "nuclei": [{"nucleus": "²H of atom 156", "is": "a hydroxyl's H", "neighbours_(and_how_many_O_each_metal_has)": "nearest O at 0.967 and 2.49 Å; its O has Zn at 1.89 Å (4 O), Zn at 2.13 Å (6 O)", "C_Q_MHz": {"r²SCAN": 0.295, "LAK": 0.294, "HSE06": 0.297}, "η": {"r²SCAN": 0.04, "LAK": 0.04, "HSE06": 0.04}}, {"nucleus": "¹⁷O of atom 136", "is": "a hydroxyl's O", "neighbours_(and_how_many_O_each_metal_has)": "Zn at 1.89 Å (4 O), Zn at 2.13 Å (6 O); H at 0.967 Å", "from_the_defect_Å": 0.97, "in_the_perfect_film": "Ga at 1.83 Å (4 O), Zn at 1.91 Å (4 O), Zn at 2.01 Å (4 O)", "moved_from_there_Å": 1.65, "in_the_perfect_film_in_r²SCAN": {"C_Q_MHz": 3.92, "η": 0.76}, "C_Q_MHz": {"r²SCAN": -6.08, "LAK": -6.29, "HSE06": -6.13}, "η": {"r²SCAN": 0.74, "LAK": 0.67, "HSE06": 0.74}}, {"nucleus": "⁷¹Ga of atom 19", "is": "a metal with a share of the trapped electrons", "neighbours": "O at 1.88, 1.89 and 1.96 Å; nearest metal Zn at 2.46 Å", "from_the_defect_Å": 2.29, "in_the_perfect_film": "O at 1.82, 1.83, 1.85 and 1.86 Å; nearest metal Zn at 2.91 Å", "moved_from_there_Å": 0.43, "s_electrons_gained_in_r²SCAN": 0.12, "in_the_perfect_film_in_r²SCAN": {"C_Q_MHz": 7.6, "η": 0.4}, "C_Q_MHz": {"r²SCAN": -20.5, "LAK": -22.0, "HSE06": -21.9}, "η": {"r²SCAN": 0.85, "LAK": 0.79, "HSE06": 0.81}}, {"nucleus": "⁶⁷Zn of atom 68", "is": "a metal with a share of the trapped electrons", "neighbours": "O at 2.05, 2.14 and 2.14 Å; nearest metal Ga at 2.46 Å", "from_the_defect_Å": 2.31, "in_the_perfect_film": "O at 1.91, 1.99, 2.01 and 2.10 Å; nearest metal Zn at 2.82 Å", "moved_from_there_Å": 0.78, "s_electrons_gained_in_r²SCAN": 0.07, "in_the_perfect_film_in_r²SCAN": {"C_Q_MHz": -22.1, "η": 0.99}, "C_Q_MHz": {"r²SCAN": -25.7, "LAK": -26.9, "HSE06": -27.2}, "η": {"r²SCAN": 0.57, "LAK": 0.55, "HSE06": 0.53}}], "other_atoms_within_4_Å": {"columns": "the atom (and its neighbours), its distance from the defect in Å, C_Q in MHz in the perfect film in r²SCAN, the same here in r²SCAN, LAK and HSE06, and η here in r²SCAN", "rows": ["Zn 59 (4 O) 2.44 -22.0 -27.2 -27.3 -28.5 0.91", "O 155 (GaZn3) 2.49 -2.53 -2.54 -2.38 -2.59 0.50", "Zn 33 (6 O, was 4 O) 2.65 -15.3 -9.7 -10.0 -10.1 0.26", "Zn 44 (4 O) 2.65 29.9 23.7 24.3 24.2 0.40", "O 108 (Ga2Zn2) 3.11 3.37 3.64 3.47 3.77 0.96", "O 120 (GaZn2, was GaZn3) 3.16 -2.30 5.37 5.05 5.54 0.54", "Zn 70 (4 O) 3.17 20.2 17.3 17.7 17.7 0.94", "O 88 (GaZn3, was GaZn2) 3.21 4.58 -3.18 -2.96 -3.31 0.29", "O 147 (Ga2Zn) 3.29 5.39 5.06 4.77 5.24 0.33", "O 146 (GaZn3, was GaZn2) 3.36 5.04 -4.71 -4.53 -4.87 0.30", "Zn 52 (4 O) 3.38 24.8 -19.9 -20.1 -20.5 0.35", "O 106 (GaZn3) 3.38 2.08 2.09 1.89 2.22 0.71", "O 86 (GaZn3) 3.46 1.31 -1.45 -1.33 -1.58 0.62", "O 94 (GaZn2, was GaZn3) 3.48 1.48 4.93 4.66 5.04 0.65", "Ga 17 (4 O) 3.64 -7.8 -13.5 -13.5 -14.2 0.29", "O 81 (GaZn2, was Ga2Zn2) 3.70 2.44 3.21 3.03 3.32 0.84", "O 124 (GaZn2) 3.71 4.84 3.10 2.90 3.20 0.84", "Zn 45 (4 O) 3.73 21.7 -17.8 -18.0 -18.7 0.88", "Ga 8 (4 O) 3.80 -17.5 26.3 26.3 27.4 0.21", "Zn 25 (4 O) 3.97 32.3 35.8 36.5 36.3 0.32"]}, "run_times": ["r²SCAN ground state, with core levels and field gradients, in VASP, 2 runs (156 to 157 atoms): 499 to 753 s each on 16 vCPUs (Intel Xeon).", "LAK ground state, with core levels and field gradients, in VASP (157 atoms): 617 s on 16 vCPUs (Intel Xeon).", "HSE06 ground state, with core levels and field gradients, in VASP (157 atoms): 1,928 s on 16 vCPUs (AMD EPYC)."]}